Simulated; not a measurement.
{"series": "IrCl* → Ir* + Cl*, on the clean faces of conductors", "what_changes": "the face", "about": "These values are gathered from the members' own records, and the series may have further members that aren't given here. A pair of members is compared in the methods that have both. The methods disagree on it if two put it in opposite orders, each by more than any stated margin, and it's otherwise too close to tell if one is within that margin. Signs are counted likewise. A percentage is null where the mean size is within the margin. Agreement between methods doesn't show that they're right.", "quantities": [{"quantity": "the reaction's energy, in eV", "methods_and_checks": ["Plane-wave PAW DFT. rev-vdW-DF2 made the structures and vibrations, from starts that learned potentials proposed, and r²SCAN+rVV10, optB88-vdW and RPBE are single points on those structures. optB88-vdW is close kin to rev-vdW-DF2, so their agreement shows little, and RPBE has no dispersion, so it binds large fragments too weakly. A star marks what is adsorbed. Each fragment is alone in its cell on a clean face, where a film that grows is crowded and rough. Energies are electronic, with no zero-point energy unless they say so. Against 9 binding energies of H, O and small molecules on Ru, Rh and Ir, derived from measurements, the mean absolute error was 0.33 eV (29% of the mean size) in rev-vdW-DF2, 0.49 (43%) in r²SCAN+rVV10, 0.33 (29%) in optB88-vdW and 0.29 (25%) in RPBE. In rev-vdW-DF2, all of them were too strong. RPBE's error is mostly that of NH₃ and two alkanes, which it binds too weakly or not at all. In rev-vdW-DF2, 7 differences between them of over 0.2 eV (0.61 on average) were 25% off, and 100% had the right sign. So rev-vdW-DF2 missed our pass mark (0.2 eV and 25%, with differences under 50% off and 85% right in sign). Trends between faces are barely tested. No measured case had a halogen, a precursor or a large ligand, or was on Mo or a compound. In all 26 whole reactions that were checked against tabulated enthalpies (of metal halides, carbonyls and RuO₄), all four methods put the way from the gaseous precursor to the film too far uphill, by a mean 1.6 to 1.9 eV a molecule (47% to 57% of the mean size). Their spread doesn't show this error, and how it's shared among the steps is unknown."], "members": [{"member": "Ir(111)", "rev-vdW-DF2": 0.87, "r²SCAN+rVV10": 0.85, "optB88-vdW": 0.91, "RPBE": 1.25}, {"member": "IrAl(110)", "rev-vdW-DF2": 0.55, "r²SCAN+rVV10": 0.6, "optB88-vdW": 0.54, "RPBE": 0.74}, {"member": "IrSi(011)", "rev-vdW-DF2": 0.05, "r²SCAN+rVV10": 0.04, "optB88-vdW": 0.03, "RPBE": -0.02}], "agreement": {"margin": 0.05, "all methods but RPBE": {"on_each_member's_sign": {"agree": 2, "disagree": 0, "too_close_to_tell": 1}, "on_each_pair's_order": {"agree": 3, "disagree": 0}}, "all methods": {"on_each_member's_sign": {"agree": 2, "disagree": 0, "too_close_to_tell": 1}, "on_each_pair's_order": {"agree": 3, "disagree": 0}}, "r²SCAN+rVV10 against rev-vdW-DF2": {"on_each_member's_sign": {"agree": 2, "disagree": 0, "too_close_to_tell": 1}, "on_each_pair's_order": {"agree": 3, "disagree": 0}, "mean_difference": 0.00667, "mean_absolute_difference_as_percent_of_the_mean_size": 5.4, "mean_absolute_difference_in_changes_between_members_as_percent_of_their_mean_size": 8.5}, "optB88-vdW against rev-vdW-DF2": {"on_each_member's_sign": {"agree": 2, "disagree": 0, "too_close_to_tell": 1}, "on_each_pair's_order": {"agree": 3, "disagree": 0}, "mean_difference": 0.00333, "mean_absolute_difference_as_percent_of_the_mean_size": 4.8, "mean_absolute_difference_in_changes_between_members_as_percent_of_their_mean_size": 7.3}, "RPBE against rev-vdW-DF2": {"on_each_member's_sign": {"agree": 2, "disagree": 0, "too_close_to_tell": 1}, "on_each_pair's_order": {"agree": 3, "disagree": 0}, "mean_difference": 0.167, "mean_absolute_difference_as_percent_of_the_mean_size": 43.5, "mean_absolute_difference_in_changes_between_members_as_percent_of_their_mean_size": 54.9}}}, {"quantity": "the barrier, as the rise from the reactants to the highest of them, the top and the products, in eV", "methods_and_checks": ["Plane-wave PAW DFT. rev-vdW-DF2 made the structures and vibrations, from starts that learned potentials proposed, and r²SCAN+rVV10, optB88-vdW and RPBE are single points on those structures. optB88-vdW is close kin to rev-vdW-DF2, so their agreement shows little, and RPBE has no dispersion, so it binds large fragments too weakly. A star marks what is adsorbed. Each fragment is alone in its cell on a clean face, where a film that grows is crowded and rough. Energies are electronic, with no zero-point energy unless they say so. Against 15 barriers of small molecules on Ru, Rh, Ir and NiAl, derived from measurements (three are those of functionals that match molecular beams, one of them RPBE), the mean absolute error was 0.41 eV (46% of the mean size) in rev-vdW-DF2, 0.50 (55%) in r²SCAN+rVV10, 0.35 (39%) in optB88-vdW and 0.16 (18%) in RPBE. On average rev-vdW-DF2 put the 7 from the gas 0.56 eV (77%) too low, the 5 splittings on the surface 0.29 eV (31%) too low and the 3 recombinations 0.28 eV (22%) too high. In rev-vdW-DF2, 29 differences between them of over 0.2 eV (0.87 on average) were 58% off, and 86% had the right sign. So rev-vdW-DF2 missed our pass mark (0.2 eV and 25%, with differences under 50% off and 85% right in sign). RPBE met it. Trends between faces are barely tested. No measured case had a halogen, a precursor or a large ligand, or was on Mo or a silicide. In all 26 whole reactions that were checked against tabulated enthalpies (of metal halides, carbonyls and RuO₄), all four methods put the way from the gaseous precursor to the film too far uphill, by a mean 1.6 to 1.9 eV a molecule (47% to 57% of the mean size). Their spread doesn't show this error, and how it's shared among the steps is unknown."], "members": [{"member": "Ir(111)", "rev-vdW-DF2": 1.1, "r²SCAN+rVV10": 1.14, "optB88-vdW": 1.09, "RPBE": 1.41}, {"member": "IrAl(110)", "rev-vdW-DF2": 0.64, "r²SCAN+rVV10": 0.66, "optB88-vdW": 0.64, "RPBE": 0.83}, {"member": "IrSi(011)", "rev-vdW-DF2": 0.32, "r²SCAN+rVV10": 0.36, "optB88-vdW": 0.34, "RPBE": 0.36}], "agreement": {"margin": 0.05, "all methods but RPBE": {"on_each_member's_sign": {"agree": 3, "disagree": 0}, "on_each_pair's_order": {"agree": 3, "disagree": 0}}, "all methods": {"on_each_member's_sign": {"agree": 3, "disagree": 0}, "on_each_pair's_order": {"agree": 3, "disagree": 0}}, "r²SCAN+rVV10 against rev-vdW-DF2": {"on_each_member's_sign": {"agree": 3, "disagree": 0}, "on_each_pair's_order": {"agree": 3, "disagree": 0}, "mean_difference": 0.0333, "mean_absolute_difference_as_percent_of_the_mean_size": 4.9, "mean_absolute_difference_in_changes_between_members_as_percent_of_their_mean_size": 2.6}, "optB88-vdW against rev-vdW-DF2": {"on_each_member's_sign": {"agree": 3, "disagree": 0}, "on_each_pair's_order": {"agree": 3, "disagree": 0}, "mean_difference": 0.00333, "mean_absolute_difference_as_percent_of_the_mean_size": 1.5, "mean_absolute_difference_in_changes_between_members_as_percent_of_their_mean_size": 3.8}, "RPBE against rev-vdW-DF2": {"on_each_member's_sign": {"agree": 3, "disagree": 0}, "on_each_pair's_order": {"agree": 3, "disagree": 0}, "mean_difference": 0.18, "mean_absolute_difference_as_percent_of_the_mean_size": 26.2, "mean_absolute_difference_in_changes_between_members_as_percent_of_their_mean_size": 34.6}}}]}